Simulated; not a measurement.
{"formula": "CaZn7O8", "space_group": "P3m1", "property": "spontaneous polarisation and its reversal", "method": {"name": "r²SCAN, by the Berry phase along a path from a relaxed non-polar structure, at 0 K", "program": "The DFT code, with our own scripts for that structure, the path, the branch and the barrier", "known_error": "In our tests on 22 ferroelectric phases, the polarisation at 0 K was typically 28% from the one measured at finite temperature and usually too high, by half or more in all five with barriers under 5 meV per atom. At worst it was 6.6 times the measured one in SrBi₂Ta₂O₉ and 3.5 times in Sn₂P₂S₆, or 1.9 and 2.3 times other published values, which we took up only after seeing those misses. No measurement tests the barrier or the field."}, "notes": ["The polarisation is the change from the reference, a non-polar structure halfway to the reversed crystal, on the one branch that the Berry phase follows over 7 points of a path from there to the crystal, which are interpolated and not relaxed. It is the charge that this route carries, and one that moves other atoms, or turns whole molecules, can give another size or the opposite sign.", "The reference was relaxed with its symmetry held, and is given with its own axes, origin and order of sites.", "The shifts of the crystal's sites run from the reference to the crystal, and are measured from the mean of the O atoms.", "The reference is the top of the path. Another route could be easier.", "The ideal field comes from the path's steepest slope of the energy against the polarisation, with the whole crystal turning over at once. Real crystals switch at far lower fields, by moving the walls between domains, if they don't break down first.", "Of four far references that were found, DFT was given only the two that a learned potential, PET-OMat, chose after relaxing each itself. No value here is the potential's.", "The remaining notes are on the crystal's structure and ground state.", "The gap of an oxide of Zn, Cd, In or tetravalent Sn in r²SCAN is often half the real one."], "caution": "Some of these results are doubtful; see the notes after them.", "values": {"spontaneous_polarisation_μC_per_cm2": 79.4, "switching_barrier_upper_bound_meV_per_atom": 53.0, "polar_well_depth_upper_bound_meV_per_atom": 53.0, "ideal_switching_field_upper_bound_MV_per_cm": 17.8, "its_components_along_the_axes_μC_per_cm2": {"c": 79.4}, "quanta_between_branches_μC_per_cm2": {"c": 42.4}, "shifts_along_the_polarisation_Å": {"Ca": 0.62, "Zn1": 0.6, "Zn2": 0.6, "Zn3": 0.62, "O1": 0.25, "O2": -0.01, "O3": -0.03, "O4": -0.05}, "reference_band_gap_eV": 1.54, "reference_energy_above_the_crystal_meV_per_atom": 53.0, "reference_structure": {"space_group": "P-6m2", "cell": {"a": 6.96, "c": 4.528}, "sites": [["Ca", "1a", 0, 0, 0], ["Zn", "1d", "1/3", "2/3", 0.5], ["Zn", "3j", 0.499, 0.501, 0], ["Zn", "3k", 0.8282, 0.1718, 0.5], ["O", "1b", 0, 0, 0.5], ["O", "1c", "1/3", "2/3", 0], ["O", "3j", 0.8198, 0.1802, 0], ["O", "3k", 0.4981, 0.5019, 0.5]]}}, "structure": {"cell": {"a": 6.603, "c": 5.249}, "sites": [["Ca", "1a", 0, 0, 0], ["Zn", "1b", "1/3", "2/3", 0.4979], ["Zn", "3d", 0.5001, 0.4999, 0.9969], ["Zn", "3d", 0.8285, 0.1715, 0.5015], ["O", "1a", 0, 0, 0.4311], ["O", "1b", "1/3", "2/3", 0.88], ["O", "3d", 0.4987, 0.5013, 0.3769], ["O", "3d", 0.8196, 0.1804, 0.8735]], "relaxed_in": "r²SCAN", "starting_structure": "a calculated one, made by putting other elements into a structure from the Materials Project or the Crystallography Open Database and relaxing it with the learned potential PET-OMat"}, "ground_state": {"method": "r²SCAN", "program": "dft", "energy_above_hull_meV_per_atom": 39, "magnetic_order": "none"}, "notes_on_the_results": {"notes": ["The path has a gap at every point that was calculated.", "The search went on to far references, which take a large shear, or a shift of over 1.2 Å for some atom or 0.56 Å as a root mean square. Their paths' values are printed only for comparison, since a real crystal may well not switch by so long a route.", "A far one, in space group C2/m, lies 119 meV per atom above the crystal. Its unrelaxed path's barrier is 148 meV per atom, and it carries 37.0 μC/cm².", "A far one, in space group P4/mmm, lies 85.0 meV per atom above the crystal. Its unrelaxed path's barrier is 150 meV per atom, and it carries 79.4 μC/cm²."]}, "run_times": {"this_property": ["r²SCAN relaxation, 3 runs (16 atoms): from 9 s (54 k-points, 2 steps) to 18 s (80 k-points, 7 steps) on 4 vCPUs, summing to 38 s.", "r²SCAN relaxation, 4 runs (16 atoms): from 6 s (50 k-points, 2 steps) to 9 s (48 k-points, 9 steps) on 16 vCPUs (AMD EPYC), summing to 28 s.", "r²SCAN single point (16 atoms, 216 k-points): 19 s on 4 vCPUs (AMD EPYC).", "r²SCAN single point (16 atoms, 216 k-points): 9 s on 16 vCPUs (AMD EPYC).", "r²SCAN single point with band energies, 5 runs (16 atoms): from 9 s (54 k-points, bands at 8 k-points) to 20 s (80 k-points, bands at 48 k-points) on 4 vCPUs (AMD EPYC), summing to 62 s.", "r²SCAN single point with band energies, 2 runs (16 atoms): 8 s (54 k-points, bands at 85 k-points) and 9 s (50 k-points, bands at 103 k-points) on 16 vCPUs (AMD EPYC).", "r²SCAN single point with Berry-phase polarisation, 10 runs (16 atoms): from 49 s (200 k-points) to 82 s (288 k-points) on 4 vCPUs (AMD EPYC), summing to 9.5 min.", "r²SCAN single point with Berry-phase polarisation, 19 runs (16 atoms): from 34 s (288 k-points) to 52 s (252 k-points) on 16 vCPUs (AMD EPYC), summing to 14 min.", "The learned potential PET-OMat, screening of polarisation-switching paths (16 atoms, 4 paths): 19 s on 4 vCPUs (AMD EPYC).", "Together these used 4.7 vCPU-hours."]}}